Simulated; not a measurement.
{"formula": "TbNpPo4", "space_group": "Imm2", "property": "magnetic ground state among collinear orders", "method": {"name": "r²SCAN+rVV10", "program": "our DFT code", "known_error": "On compounds of Ce, Yb and the actinides in our tests, it told rightly whether a magnet has a net moment or is an antiferromagnet in 29 of 41, and gave moments to 30 of 43 that have no magnetic order."}, "notes": ["The moments are spins alone, and a site's is that within a sphere whose radius is about 0.4 of its atom's shortest bond.", "A label such as Po1 counts that element's sites, in the structure's order.", "The values with spin–orbit coupling rest on a further run, with no atom moved and the spins started along c. All the others leave it out. That run, and the one without it on the same k-points, are VASP's in r²SCAN, since our DFT code can't add it with our PAW files that hold 4f electrons in the core. VASP's hold them there too. A small change in an actinide's spin doesn't show that the coupling matters little.", "The polarisation is averaged over about 0.1 eV.", "Nearly all the compounds of Po from which the hull is built are copies of like elements' compounds, so a missing competing phase is likelier than usual.", "Tb is calculated as trivalent, with its 4f electrons held in the core, so their moment and levels are left out. Its PAW file is pslibrary's, regenerated with an added f projector that was set by agreement with VASP.", "A partly filled 5f shell has several states in r²SCAN, and a calculation can end in one that is up to 0.1 eV per atom above the lowest, with another gap and another ranking of the magnetic orders. In our tests, r²SCAN's volumes for metals with moments on uranium, plutonium or americium ran from 6% too small to 15% too large.", "The moments on neptunium are the spins alone, without the orbital moment, which opposes the spin and is usually as large or larger. The real moments on neptunium, and their order, may be quite different, and in many such metals they vanish.", "DFT can miss strong correlation in the 5f bands of neptunium, so the real states at the Fermi level may be quite different.", "The ground state's values with spin–orbit coupling are our DFT code's without it, plus the changes that VASP finds in r²SCAN, since our DFT code can't add it with our PAW files that hold 4f electrons in the core.", "r²SCAN+rVV10 can give a metal moments that are too large, or that the real one lacks, and can choose the wrong order."], "caution": "Some of these results are doubtful; see the notes after them.", "structure": {"cell": {"a": 4.324, "b": 6.333, "c": 14.701}, "sites": [["Tb", "2a", 0, 0, 0], ["Np", "2a", 0, 0, 0.278], ["Po", "2b", 0, 0.5, 0.3453], ["Po", "2b", 0, 0.5, 0.9369], ["Po", "4d", 0, 0.2521, 0.639]], "relaxed_in": "r²SCAN+rVV10", "starting_structure": "a guess, made by putting other elements into another crystal's structure, with its cell estimated from like compounds, by learned potentials and a fit to DFT's volumes"}, "values": {"magnetic_order_without_4f_moments": "ferromagnetic", "kind_of_order_is_decided_in_this_method": false, "net_moment_without_4f_moments_μB_per_formula_unit": 3.67, "magnetisation_without_4f_moments_T": 0.21, "site_moments_without_4f_moments_μB": {"Np": 3.76, "Po1": -0.06, "Po2": -0.11, "Po3": -0.05}, "spin_polarisation_at_fermi_level_percent_without_4f_moments": 36, "with_spin_orbit": {"sizes_of_spin_moments_without_4f_moments_μB": {"Np": 3.62}, "net_spin_moment_without_4f_moments_μB_per_formula_unit": 3.55}, "without_it_on_the_same_k_points": {"sizes_of_spin_moments_without_4f_moments_μB": {"Np": 3.72}, "net_spin_moment_without_4f_moments_μB_per_formula_unit": 3.4}, "list_of_orders_from_another_structure_or_filling": [{"order": "spins opposed in none of the Np–Np pairs at 4.31 Å, all at 6.35 Å and half at 8.27 Å", "energy_meV_per_magnetic_atom": -131}, {"order": "spins opposed in all of the Np–Np pairs at 4.31 Å, all at 6.35 Å and half at 8.27 Å", "energy_meV_per_magnetic_atom": -107}, {"order": "spins opposed in none of the Np–Np pairs at 4.31 Å, none at 6.35 Å and all at 8.27 Å", "energy_meV_per_magnetic_atom": -9.2}, {"order": "parallel spins", "energy_meV_per_magnetic_atom": 0}]}, "ground_state": {"method": "r²SCAN+rVV10", "program": "our DFT code", "energy_above_hull_meV_per_atom": 24}, "notes_on_the_results": {"notes": ["By their coarse meshes of k-points, the list's energies can be several meV off.", "One compound that might be among its lowest competing phases, Np₂Po₃ (structure by analogy, space group I-42d, with 40 atoms in its primitive cell), went uncalculated, so the energy above the hull may be too low.", "The magnetic order is undecided, since the lowest states are too close to rank with confidence. One of them has opposed spins and no net moment, and the values are for another.", "This is the lowest state found from five collinear starts. The list's distances and energies, per Np, are from rougher runs with fewer k-points, on the structure to which parallel spins first relaxed. With the two compared states relaxed and with the full k-points, the best other state lies 3.3 meV per Np higher. The list leaves out further states, from +30 up.", "Parallel spins gain 146 meV per Np by a distortion that changes the crystal's symmetry, to which an opposed order led, and the comparison allows for that. Much of that gain may come from another filling of the f orbitals, and not from the atoms' moves.", "A distortion to a lower symmetry shifts atoms by up to 0.03 Å, which is averaged out in the structure that is given.", "The list is from before parallel spins gained 146 meV per Np, so its differences hold much of that gain, and aren't couplings of the spins."]}}